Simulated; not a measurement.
{"step": "acac* + NH3* → Hacac* + NH2*", "abbreviations": {"Hacac": "acetylacetone (enol), C5H8O2", "acac": "acetylacetonate, C5H7O2"}, "face": "Cu(111)", "about": "Part of a network of reactions for the thermal atomic layer deposition of Cu on itself. The slab was cut from the crystal at rev-vdW-DF2's lattice (a = 3.608 Å), and is 6.2 Å thick, with its lowest 50% of atoms held. In rev-vdW-DF2's tests of this slab with Cl, CO and an adatom, a finer k-mesh than the energies' moved an energy of adsorption by up to 0.02 eV (1.4%), a wider cell (where the site was the same) by 0.03 eV (2.2%), and more held layers by 0.04 eV (3.0%), where the percentages are of those energies' mean size.", "method": "Plane-wave PAW DFT in our DFT code. rev-vdW-DF2 made the structures and vibrations, from starts that learned potentials proposed, and r²SCAN+rVV10, optB88-vdW and RPBE are single points on those structures. optB88-vdW is close kin to rev-vdW-DF2, so their agreement shows little, and RPBE has no dispersion, so it binds large fragments too weakly. A star marks what is adsorbed. Each fragment is alone in its cell on a clean face, where a film that grows is crowded and rough. Energies are electronic, with no zero-point energy unless they say so. The slab is Cu64, with its lowest 32 atoms held, in a cell of 0.90 nm² by 25 Å, with a dipole correction. Its k-mesh is 2×2 shifted for structures and 4×4 shifted for energies, which are extrapolated from a Gaussian smearing of 0.2 eV. Each energy had a search for lower electronic states. rev-vdW-DF2's also tested for a magnet, and the other methods have spin only where it found one. Wavenumbers are with the slab held still, so by the reduced mass the stretch of a bond to one of its atoms is too low, by up to about half where that atom is much the lighter. Reactants and products are each at their lowest found, and apart, from runs that aren't among those timed here. Atoms count as bonded within 1.22 times the sum of their covalent radii plus 0.1 Å, and hollows of different stacking aren't told apart.", "search": "The learned potential PET-MAD began 18 scans and 40 guesses with the bonds half made, and refined the lowest, which it also tried at 24 other places. Another learned potential climbed from 32 copies of the lowest tops. DFT tried 4 of the lowest paths, and a lower one may exist. Moves between sites and conformers are taken to be faster than the step. One calculator jumped between all these structures, which is the likely cause of any warning on its trajectory's energy.", "known_errors": ["Against 15 barriers of small molecules on Ru, Rh, Ir and NiAl, derived from measurements (three are those of functionals that match molecular beams, one of them RPBE), the mean absolute error was 0.41 eV (46% of the mean size) in rev-vdW-DF2, 0.50 (55%) in r²SCAN+rVV10, 0.35 (39%) in optB88-vdW and 0.16 (18%) in RPBE. On average rev-vdW-DF2 put the 7 from the gas 0.56 eV (77%) too low, the 5 splittings on the surface 0.29 eV (31%) too low and the 3 recombinations 0.28 eV (22%) too high. In rev-vdW-DF2, 29 differences between them of over 0.2 eV (0.87 on average) were 58% off, and 86% had the right sign. So rev-vdW-DF2 missed our pass mark (0.2 eV and 25%, with differences under 50% off and 85% right in sign). RPBE met it. Trends between faces are barely tested. No measured case had a halogen, a precursor or a large ligand, or was on Mo or a silicide.", "A random 162 steps were searched again on PET-MAD alone, about three times as hard and from another seed. In rev-vdW-DF2 its top was over 0.1 eV lower (about 14% of a typical barrier) in 24, and that much higher in 11. Only 10 of the lower ones were converged saddles that lead to the products, and those were at most 0.5 eV lower.", "As a test of the program alone, VASP made r²SCAN+rVV10 single points on the same structures for 1099 steps of smaller fragments without spin. Its barriers differed from our DFT code's by a mean 0.004 eV (0.6% of their mean size), and by at most 0.03."], "outcome": "The top is a saddle that was converged on DFT's forces, with a negative curvature along its mode. DFT relaxations from its two sides gave the structures before and after it. Those could stop at 0.05 eV/Å, so either may be a shelf and no true minimum.", "top_above_the_reactants_eV": {"rev-vdW-DF2": 0.81, "r²SCAN+rVV10": 0.97, "optB88-vdW": 0.82, "RPBE": 0.74, "range": "0.23 eV, 28% of their mean size (0.16 eV without RPBE)"}, "reaction_energy_eV": {"rev-vdW-DF2": 0.45, "r²SCAN+rVV10": 0.64, "optB88-vdW": 0.48, "RPBE": 0.3, "range": "0.34 eV, 73% of their mean size (0.19 eV without RPBE)", "signs": "agree"}, "rates": {"about": "By transition-state theory, at kT/h over the highest in free energy of the top and the two sides, with no tunnelling, diffusion or count of equivalent paths. Where two fragments meet, a constant is per site, and is to be multiplied by both coverages. The adsorbate's atoms vibrate harmonically on a rigid slab, with imaginary modes and those under 50 cm⁻¹ raised to that, which understates the entropy of what is loosely bound.", "°C": [200, 300, 400], "forward": {"rev-vdW-DF2_zero_point_change_to_the_top_eV": -0.12, "rev-vdW-DF2_prefactor_over_the_top_at_300_°C_per_s": "7.8e+11", "log10_rate_constant_per_s": {"rev-vdW-DF2": [4.6, 5.8, 6.7], "r²SCAN+rVV10": [2.9, 4.5, 5.5], "optB88-vdW": [4.5, 5.7, 6.6], "RPBE": [5.4, 6.5, 7.3], "range": [2.5, 2.0, 1.8], "range_without_RPBE": [1.7, 1.3, 1.2]}}, "backward": {"rev-vdW-DF2_zero_point_change_to_the_top_eV": -0.09, "rev-vdW-DF2_prefactor_over_the_top_at_300_°C_per_s": "2.3e+12", "log10_rate_constant_per_s": {"rev-vdW-DF2": [9.5, 10.0, 10.4], "r²SCAN+rVV10": [9.8, 10.3, 10.6], "optB88-vdW": [9.6, 10.1, 10.5], "RPBE": [8.6, 9.3, 9.8], "range": [1.2, 1.0, 0.8], "range_without_RPBE": [0.3, 0.3, 0.2]}}}, "in_rev-vdW-DF2": {"apart": {"acac*": "O to 2 Cu (×2)", "NH3*": "N to 1 Cu", "Hacac*": "no bond to the slab", "NH2*": "N to 2 Cu"}, "along_the_path": {"before": {"eV_against_the_top_on_the_structures_mesh": -0.95, "parting_N15–H17_Å": 1.03, "forming_O14–H17_Å": 1.91, "bonded": "O to 1 Cu (×2); N to 1 Cu"}, "top": {"eV_against_the_top_on_the_structures_mesh": 0.0, "parting_N15–H17_Å": 1.46, "forming_O14–H17_Å": 1.12, "bonded": "O to 1 Cu; N to 2 Cu"}, "after": {"eV_against_the_top_on_the_structures_mesh": -0.42, "parting_N15–H17_Å": 3.2, "forming_O14–H17_Å": 1.04, "bonded": "N to 2 Cu"}}, "at_the_top": {"bonds_to_the_slab_Å": {"O6–Cu(s)": [2.06], "N15–Cu(s)": [2.07, 2.24]}, "own_bonds_Å": {"C1–C5": 1.5, "C5–O6": 1.27, "C5–C7": 1.42, "C7–C9": 1.39, "C9–C10": 1.5, "C9–O14": 1.3}, "bader_charge_e": -0.56, "bader_charges_e": {"C1": -0.01, "C5": 0.81, "O6": -1.15, "C7": -0.06, "C9": 0.69, "C10": 0.02, "O14": -1.16, "N15": -1.13}, "work_function_eV": {"clean": 5.02, "with_it": 3.86}, "d_band_centre_of_the_bonded_atoms_when_clean_eV": -2.44, "largest_move_of_a_slab_atom_Å": 0.12, "wavenumbers_cm-1": "565i 16 32 46 65 90 99 122 124 144 166 180 220 306 356 397 479 499 528 589 626 634 702 776 870 917 940 990 1004 1015 1034 1185 1228 1252 1331 1346 1385 1402 1414 1420 1437 1475 1485 1538 1667 2873 2918 2982 2989 3038 3051 3098 3330 3426", "structure_Å": "C1 0.00 0.00 3.34; H2 0.35 -1.04 3.39; H3 0.23 0.52 4.28; H4 0.56 0.49 2.52; C5 -1.47 0.02 3.01; O6 -1.89 -0.77 2.10; C7 -2.30 0.97 3.66; H8 -1.81 1.65 4.35; C9 -3.65 1.21 3.42; C10 -4.29 2.46 3.96; H11 -3.63 3.01 4.65; H12 -5.24 2.22 4.46; H13 -4.53 3.12 3.11; O14 -4.48 0.50 2.72; N15 -4.51 -1.88 1.82; H16 -5.41 -2.07 2.26; H17 -4.27 -0.54 2.35; H18 -3.80 -2.47 2.28; Cu(s) -1.38 -0.94 0.12; Cu(s) -4.00 -0.96 0.04; Cu(s) -5.20 -3.13 0.10"}}, "notes_on_the_results": {"doubts": ["The minimum just before the top, with the reactants side by side, lies 0.14 eV below them apart, so the barrier from there is that much higher."]}, "run_times": ["a search for a fragment's poses with the learned potential PET-MAD (78 atoms): 1,085 s on 16 vCPUs (Intel Xeon).", "a search for a step's saddles with the learned potential PET-MAD (82 atoms): 1,405 s on 16 vCPUs (AMD EPYC).", "rev-vdW-DF2 search for a saddle and its ends in our DFT code, with the learned potential PET-MAD choosing the steps, 2 runs (82 atoms): 490 to 3,740 s each on 16 vCPUs (AMD EPYC, Intel Xeon).", "rev-vdW-DF2 relaxation of a slab in our DFT code (64 atoms): 33 s on 16 vCPUs (AMD EPYC).", "rev-vdW-DF2 single point on a slab in our DFT code, with a search for lower electronic states, 3 runs (64 to 82 atoms): 22 to 2,400 s each on 16 vCPUs (AMD EPYC, Intel Xeon).", "r²SCAN+rVV10 single point on a slab in our DFT code, with a search for lower electronic states, 2 runs (64 to 82 atoms): 210 to 295 s each on 16 vCPUs (AMD EPYC).", "optB88-vdW single point on a slab in our DFT code, with a search for lower electronic states, 2 runs (64 to 82 atoms): 71 to 73 s each on 16 vCPUs (AMD EPYC, Intel Xeon).", "RPBE single point on a slab in our DFT code, with a search for lower electronic states, 2 runs (64 to 82 atoms): 50 to 54 s each on 16 vCPUs (AMD EPYC).", "searches for saddles and their ends with a learned potential, and not DFT (82 atoms): 20 s on one shared H100.", "rev-vdW-DF2 force constants of an adsorbate by finite differences in our DFT code, 3 runs (82 atoms): 596 to 1,688 s each on 16 vCPUs (AMD EPYC, Intel Xeon)."]}